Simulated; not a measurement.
{"formula": "SrCrO4", "space_group": "P2_1/c", "property": "relaxed structure and ground state", "method": {"name": "PBE", "program": "VASP 6.6.1", "in_general": "The crystal is relaxed with density functional theory in VASP, a plane-wave PAW code, using PBE, a GGA functional, with spin. DFT starts from a learned potential's guess (PET-MAD or PET-OMat) where that lies near the starting structure, and from the starting structure too where the guess goes far. A few collinear magnetic orders are tried wherever a moment survives, and the relaxation keeps the starting symmetry unless such an order lowers it. All this is at 0 K, for perfectly ordered crystals, without zero-point energy, spin–orbit coupling, a Hubbard U or long-range dispersion forces. VASP gives the energies, forces and stresses, and our own optimiser moves the atoms and the cell, with the stress corrected for the finite cutoff."}, "structure": {"cell": {"a": 6.82, "b": 7.494, "c": 8.685, "beta": 126.11}, "sites": [["Sr", "4e", 0.1784, 0.1549, 0.2745], ["Cr", "4e", 0.309, 0.6621, 0.1972], ["O", "4e", 0.1213, 0.6639, 0.6185], ["O", "4e", 0.1919, 0.5034, 0.2531], ["O", "4e", 0.3345, 0.5969, 0.0287], ["O", "4e", 0.4139, 0.2153, 0.1204]], "relaxed_in": "PBE", "starting_structure": "a measured one from the Crystallography Open Database", "before_relaxation": {"space_group": "P2_1/c", "cell": {"a": 6.741, "b": 7.375, "c": 8.591, "beta": 126.77}, "sites": [["Sr", "4e", 0.1699, 0.159, 0.2719], ["Cr", "4e", 0.3108, 0.6649, 0.1977], ["O", "4e", 0.1177, 0.6627, 0.6201], ["O", "4e", 0.2022, 0.5055, 0.2584], ["O", "4e", 0.3275, 0.6012, 0.0256], ["O", "4e", 0.4105, 0.2179, 0.1224]]}}, "values": {"volume_Å3_per_atom": 14.94, "density_g_per_cm3": 3.77, "formation_energy_eV_per_atom": -2.422, "band_gap_eV": 2.76, "least_direct_gap_eV": 2.79, "magnetic_order": "none"}, "measured": ["Measured at an unlisted temperature: a = 6.741 Å, b = 7.375 Å, c = 8.591 Å and β = 126.77° (Effenberger and Pertlik, Zeitschrift für Kristallographie, 1986; COD 9014695). The relaxed volume is 4.8% larger. In the measured cell, the relaxed fractional coordinates put every atom within 0.06 Å of its measured place."], "notes_on_the_results": {"notes": ["Relaxed SrCrO₄: space group P2_1/c, 24 atoms in the primitive cell, 14.94 Å³ per atom, 3.77 g/cm³", "Neighbours: Sr has 9 O at 2.61 to 3.02 Å [1 more O at 3.43 Å]. Cr has 4 O (2 at 1.65, 1 at 1.66 and 1 at 1.67 Å) [CrO₄ tetrahedron, angles 105 to 112°]. O1 has 1 Cr at 1.67 Å and 3 Sr (1 at 2.66, 1 at 2.76 and 1 at 3.02 Å). O2 has 1 Cr at 1.66 Å and 2 Sr at 2.62 and 2.65 Å. O3 has 1 Cr at 1.65 Å and 2 Sr at 2.61 and 2.73 Å. O4 has 1 Cr at 1.65 Å and 2 Sr at 2.62 and 2.67 Å. The shortest Sr–Cr distance is 3.36 Å.", "Formation energy: −2.422 eV per atom, from fcc Sr (space group Fm-3m), antiferromagnetic bcc Cr (space group Im-3m) and O₂ molecules.", "Magnetism: no moments survive from a start with parallel spins.", "Band gap (PBE): 2.76 eV, indirect, from the zone-boundary point k = (0.5, 0, 0) to a point near k = (0.11, 0.13, 0.18). The least direct gap is 2.79 eV, at a point near k = (0.42, 0, 0.17). Here k is in the reciprocal axes of the conventional cell."]}, "run_times": {"this_calculation": ["The learned potential PET-OMat, first guess at the structure, which DFT may not use (24 atoms): 11 s on 4 vCPUs (AMD EPYC).", "VASP, PBE single point, 2 runs (24 atoms): 90 s (16 k-points, spin-polarised, light settings) and 3.1 min (60 k-points) on 32 vCPUs (AMD EPYC).", "The learned potential PET-OMat, finite-difference Hessian to precondition DFT's relaxation (24 atoms): 12 s on 4 vCPUs (AMD EPYC).", "VASP, PBE relaxation (24 atoms, 16 k-points, 3 steps): 2.6 min on 32 vCPUs (AMD EPYC).", "VASP, PBE single point with band energies (24 atoms, 30 k-points, bands at 124 k-points): 9.9 min on 32 vCPUs (AMD EPYC).", "Together these used 9.1 vCPU-hours."]}}